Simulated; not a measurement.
{"material": "amorphous SiO₂/largely crystalline HfO₂ with an oxide layer of 75% Sc and 25% Mg", "family": "dipole layers between amorphous silica and largely crystalline hafnia", "design": {"dopant": "Mg", "codopant": "Sc", "share": 75}, "added_cations_1e14_per_cm2": {"Mg": 1.81, "Sc": 5.44}, "method": "Learned potentials made this structure. NEP89 quenched the two films, and PET-MAD relaxed them, and then, with every mass set to 25 u, melted the middle of the stack at 5000 K, held it at 3200 K for 4.5 ps, cooled it to 1400 K in 9 ps and then to 100 K, and relaxed it. r²SCAN at 500 eV (PAW, Γ point, dipole correction) then relaxed it for up to 12 steps, towards 0.12 eV/Å. Atoms tagged 0 stayed where the potentials put them, and those tagged 2 moved as one body. The undoped stacks' and crystalline oxides' values were calculated beforehand in the DFT code, with the same PAW files. A threshold shift is the vacuum step of a blank, which is the same stack with a layer of HfO₂, less this stack's.", "check_against_measurements": "This method missed its check: for six elements, differences between mean shifts were 0.32 V off, where 0.25 was allowed and predicting no change gives 0.44. That supports a large change's direction, and not its size. The other quantities are unchecked. Measured with Sc alone, in other stacks: −0.05 V for a whole film of its oxide, with fixed charge taken out (Adachi et al., ECS Transactions 11(4), 157, 2007).", "limits": "There is no silicon channel, gate metal or fixed charge, and the layer was put at the interface by hand. The potentials have no explicit long-range electrostatics. PET-MAD's energies favour large dipoles more than r²SCAN's do, so it probably exaggerates differences between layers. The slab's free faces can set its gap. The melt's height is fixed by an assumed volume for each oxide, which the added thickness mostly repeats.", "note": "This is one small glass. Its step scatters from glass to glass by 0.6 to 1.2 V, depending on the layer, so only the mean of many is a prediction. A state's shares are as the DFT code divides it among the atoms, and another division would give other shares.", "zero_of_the_shifts": "The blank only adds HfO₂ to HfO₂, which should shift nothing, yet its vacuum step lies 0.26 ± 0.05 V from that of the stack with no layer, for an unknown cause. So the zero of these shifts is unsure by about that much, and those from the blank were mostly more negative than the measured ones. This layer's mean shift is negative from the blank and positive from the stack with no layer, so the calculation doesn't show which way it moves a threshold.", "threshold_shift_of_all_cells_V": {"mean": -0.183, "standard_error": 0.07, "cells": 128, "mean_from_the_stack_with_no_layer": 0.082}, "r2SCAN": {"vacuum_step_hafnia_less_silica_eV": -1.13, "slab_gap_eV": 3.974, "highest_filled_state_shares": {"O": 0.95, "Si": 0.0, "Hf": 0.03, "Sc": 0.01, "Mg": 0.01}, "lowest_empty_state_shares": {"O": 0.21, "Si": 0.03, "Hf": 0.03, "Sc": 0.73, "Mg": 0.0}, "threshold_shift_V": -0.136, "largest_force_left_eV_per_angstrom": 0.103, "dopants": {"Mg": {"effective_coordination_number": 5.36, "oxygen_bond_angstrom": 2.07, "share_of_its_oxygens_on_Si": 0.67, "share_of_its_oxygens_on_Hf": 0.67}, "Sc": {"effective_coordination_number": 4.78, "oxygen_bond_angstrom": 2.061, "share_of_its_oxygens_on_Si": 0.61, "share_of_its_oxygens_on_Hf": 0.64}}, "Si_O_Si_bridges": 38, "oxygens_on_one_Si": 20, "O_O_bonds": 0}, "structure_from_the_learned_potentials": {"cell_angstrom": [10.5, 10.5, 28.0], "elements": "O O Si O O O O O O Si Si O Si Si Si O O O Si O O O Si O O O Si Si O O Si O O O Si O Si O O Si O O O O O Si O Si O Si Si O O Si Si Si O O O O O Si O O O O Si Si O O O O Hf O O Hf Hf O O Hf O O O Hf O O O O O O O O O Hf O O O Hf Hf O O Hf O Hf O O Hf O Hf O Hf O O O Hf O Hf Hf O O O O O Hf Hf O Hf Hf Hf Hf O O O O O O Hf O O O O Hf O O Sc O O O O O Sc Sc Sc O Mg Sc Sc O Mg O O O O", "tags": "0111101110000010111110111110000101101110001000100110001101101110110101012112212111112221121122221122211112222121211112222211211211111122112222221111111111111111111", "positions_angstrom": [[4.499, 5.243, 7.852], [1.836, 2.819, 9.683], [4.39, 6.058, 12.328], [5.919, 0.925, 14.264], [5.136, 7.38, 12.946], [5.368, 9.921, 7.682], [8.256, 5.45, 14.391], [8.701, 8.036, 9.8], [10.0, 8.638, 14.757], [0.792, 3.009, 8.503], [7.914, 2.068, 6.228], [8.447, 5.785, 8.362], [2.76, 0.124, 5.488], [0.438, 2.083, 5.718], [7.994, 6.542, 9.749], [2.792, 8.955, 5.074], [2.414, 3.021, 12.171], [8.307, 5.837, 11.207], [1.903, 6.244, 14.282], [5.198, 4.719, 12.777], [0.732, 9.212, 9.868], [0.823, 3.657, 5.333], [5.907, 7.799, 14.347], [6.041, 1.193, 9.651], [9.096, 0.183, 9.98], [7.906, 2.7, 10.753], [1.616, 2.106, 11.138], [3.788, 9.513, 7.875], [1.086, 4.467, 7.784], [6.609, 2.054, 5.223], [2.963, 7.455, 5.905], [6.363, 6.501, 9.488], [4.731, 3.863, 5.598], [2.917, 5.98, 13.045], [5.137, 5.429, 9.419], [4.02, 1.155, 5.069], [1.801, 1.365, 14.806], [4.195, 5.943, 10.671], [7.417, 8.25, 14.018], [8.201, 5.135, 6.904], [9.337, 1.757, 5.475], [6.716, 5.608, 6.336], [10.473, 1.883, 11.379], [8.079, 3.522, 6.932], [2.84, 0.066, 7.107], [6.01, 0.874, 8.098], [5.976, 6.45, 15.295], [5.057, 2.26, 5.756], [9.622, 5.495, 6.134], [9.263, 1.77, 10.278], [6.281, 2.548, 10.466], [3.342, 8.028, 7.382], [1.396, 0.926, 5.028], [5.08, 5.308, 6.323], [2.182, 9.583, 10.574], [7.067, 5.291, 15.593], [7.493, 1.018, 7.419], [2.265, 0.658, 10.99], [1.093, 2.597, 15.622], [1.676, 6.366, 5.922], [5.678, 3.901, 9.859], [6.773, 1.371, 12.988], [9.791, 2.774, 9.123], [4.261, 6.503, 5.525], [3.383, 9.45, 9.466], [0.312, 6.177, 13.821], [0.707, 5.04, 6.272], [9.694, 9.187, 10.45], [0.707, 1.94, 7.3], [3.322, 1.861, 14.487], [5.08, 1.998, 7.368], [5.629, 2.091, 11.925], [9.063, 4.708, 21.433], [7.17, 0.05, 17.03], [7.53, 8.098, 17.142], [3.811, 2.121, 22.539], [7.311, 2.122, 22.541], [5.607, 10.036, 19.2], [5.56, 6.07, 22.914], [2.308, 8.728, 16.784], [2.093, 10.335, 19.315], [2.186, 10.329, 15.332], [9.236, 7.563, 19.037], [8.897, 9.508, 16.226], [0.307, 8.845, 21.157], [9.064, 3.266, 22.963], [3.811, 8.844, 21.154], [5.701, 7.41, 18.926], [5.571, 4.922, 19.248], [3.815, 6.122, 20.955], [0.156, 5.076, 17.152], [1.513, 7.627, 18.2], [7.305, 8.843, 21.156], [9.056, 9.957, 21.44], [7.309, 6.124, 20.955], [9.056, 0.822, 22.913], [2.038, 5.035, 19.189], [0.244, 6.316, 18.875], [5.559, 9.96, 21.444], [7.316, 3.594, 21.147], [2.06, 3.264, 22.957], [0.328, 0.695, 18.769], [0.146, 9.93, 17.181], [7.194, 1.944, 15.763], [9.012, 4.996, 19.352], [0.311, 6.125, 20.954], [5.564, 4.71, 21.432], [5.56, 0.825, 22.92], [0.308, 7.367, 22.544], [2.129, 7.726, 14.949], [3.81, 7.368, 22.543], [3.848, 10.031, 17.254], [9.055, 8.512, 22.968], [1.919, 4.941, 15.272], [7.09, 0.956, 18.884], [3.902, 7.524, 17.266], [7.559, 6.59, 18.788], [0.309, 2.121, 22.537], [2.059, 6.068, 22.91], [3.813, 3.592, 21.145], [2.059, 0.822, 22.91], [0.307, 0.873, 20.954], [8.73, 0.686, 15.153], [10.344, 4.334, 14.884], [7.306, 7.368, 22.544], [3.79, 4.686, 17.326], [1.927, 3.869, 17.3], [2.059, 9.956, 21.438], [5.623, 8.778, 17.418], [3.988, 6.116, 18.759], [5.192, 8.92, 15.29], [0.172, 2.583, 18.255], [5.246, 1.707, 16.731], [5.426, 2.132, 19.305], [3.817, 0.873, 20.956], [2.059, 8.511, 22.966], [3.894, 0.884, 18.802], [2.754, 2.245, 18.03], [7.307, 0.874, 20.957], [0.311, 3.594, 21.143], [5.556, 8.515, 22.972], [2.063, 4.708, 21.432], [9.06, 6.07, 22.912], [5.562, 3.268, 22.958], [5.405, 3.448, 17.716], [0.827, 0.841, 13.611], [7.461, 2.717, 13.635], [2.26, 8.841, 12.009], [9.865, 3.565, 13.171], [7.496, 2.6, 17.823], [1.16, 9.284, 13.596], [8.158, 4.33, 12.587], [9.12, 3.764, 17.76], [9.866, 8.859, 12.055], [9.462, 1.441, 13.384], [4.086, 3.075, 13.099], [9.102, 7.511, 13.394], [7.703, 5.428, 17.103], [4.415, 0.401, 15.426], [8.976, 0.12, 19.289], [6.258, 3.888, 15.719], [8.929, 3.298, 15.822], [7.945, 0.55, 12.357]]}, "structure_after_r2SCAN": {"cell_angstrom": [10.5, 10.5, 28.0], "elements": "O O Si O O O O O O Si Si O Si Si Si O O O Si O O O Si O O O Si Si O O Si O O O Si O Si O O Si O O O O O Si O Si O Si Si O O Si Si Si O O O O O Si O O O O Si Si O O O O Hf O O Hf Hf O O Hf O O O Hf O O O O O O O O O Hf O O O Hf Hf O O Hf O Hf O O Hf O Hf O Hf O O O Hf O Hf Hf O O O O O Hf Hf O Hf Hf Hf Hf O O O O O O Hf O O O O Hf O O Sc O O O O O Sc Sc Sc O Mg Sc Sc O Mg O O O O", "tags": "0111101110000010111110111110000101101110001000100110001101101110110101012112212111112221121122221122211112222121211112222211211211111122112222221111111111111111111", "positions_angstrom": [[4.499, 5.243, 7.852], [1.839, 2.793, 9.666], [4.306, 6.118, 12.187], [5.885, 0.943, 14.118], [5.038, 7.456, 12.754], [5.368, 9.921, 7.682], [8.186, 5.463, 14.2], [8.694, 8.1, 9.667], [9.903, 8.606, 14.589], [0.792, 3.009, 8.503], [7.914, 2.068, 6.228], [8.447, 5.785, 8.362], [2.76, 0.124, 5.488], [0.438, 2.083, 5.718], [7.988, 6.615, 9.697], [2.792, 8.955, 5.074], [2.354, 3.04, 12.154], [8.316, 5.985, 11.183], [1.836, 6.284, 14.115], [5.122, 4.79, 12.649], [0.721, 9.294, 9.761], [0.823, 3.657, 5.333], [5.841, 7.834, 14.138], [6.02, 1.215, 9.639], [9.054, 0.228, 9.839], [7.882, 2.753, 10.66], [1.589, 2.092, 11.122], [3.788, 9.513, 7.875], [1.086, 4.467, 7.784], [6.609, 2.054, 5.223], [2.963, 7.455, 5.905], [6.357, 6.562, 9.455], [4.731, 3.863, 5.598], [2.83, 6.04, 12.869], [5.138, 5.482, 9.374], [4.02, 1.155, 5.069], [1.747, 1.386, 14.661], [4.125, 5.995, 10.544], [7.344, 8.259, 13.769], [8.201, 5.135, 6.904], [9.337, 1.757, 5.475], [6.716, 5.608, 6.336], [10.442, 1.848, 11.295], [8.079, 3.522, 6.932], [2.84, 0.066, 7.107], [6.01, 0.874, 8.098], [5.899, 6.471, 15.064], [5.057, 2.26, 5.756], [9.622, 5.495, 6.134], [9.23, 1.797, 10.2], [6.252, 2.6, 10.401], [3.342, 8.028, 7.382], [1.396, 0.926, 5.028], [5.08, 5.308, 6.323], [2.156, 9.602, 10.524], [6.981, 5.308, 15.369], [7.493, 1.018, 7.419], [2.274, 0.661, 10.986], [1.023, 2.634, 15.434], [1.676, 6.366, 5.922], [5.7, 3.97, 9.81], [6.723, 1.388, 12.838], [9.779, 2.833, 9.087], [4.261, 6.503, 5.525], [3.387, 9.462, 9.457], [0.254, 6.2, 13.655], [0.707, 5.04, 6.272], [9.678, 9.254, 10.325], [0.707, 1.94, 7.3], [3.278, 1.876, 14.398], [5.08, 1.998, 7.368], [5.571, 2.176, 11.845], [9.004, 4.763, 21.2], [7.128, 0.056, 16.836], [7.459, 8.087, 16.898], [3.753, 2.176, 22.305], [7.253, 2.177, 22.307], [5.55, 10.085, 18.989], [5.502, 6.125, 22.68], [2.27, 8.766, 16.63], [2.043, 10.386, 19.076], [2.094, 10.351, 15.199], [9.191, 7.597, 18.734], [8.852, 9.497, 16.048], [0.249, 8.9, 20.924], [9.005, 3.321, 22.729], [3.752, 8.899, 20.921], [5.645, 7.454, 18.712], [5.52, 4.984, 19.026], [3.757, 6.177, 20.722], [0.095, 5.122, 16.92], [1.553, 7.632, 18.077], [7.247, 8.898, 20.922], [8.997, 10.012, 21.207], [7.251, 6.179, 20.722], [8.998, 0.877, 22.68], [1.978, 5.044, 18.97], [0.197, 6.354, 18.647], [5.5, 10.015, 21.21], [7.257, 3.649, 20.914], [2.002, 3.318, 22.723], [0.273, 0.731, 18.552], [0.099, 9.919, 16.996], [7.166, 1.958, 15.584], [8.955, 5.046, 19.124], [0.253, 6.179, 20.72], [5.505, 4.765, 21.198], [5.501, 0.88, 22.686], [0.249, 7.422, 22.31], [2.037, 7.751, 14.812], [3.751, 7.423, 22.31], [3.815, 10.06, 17.052], [8.997, 8.567, 22.734], [1.903, 4.966, 15.081], [7.03, 0.993, 18.666], [3.869, 7.556, 17.026], [7.493, 6.614, 18.553], [0.251, 2.176, 22.304], [2.0, 6.123, 22.676], [3.755, 3.647, 20.912], [2.001, 0.876, 22.677], [0.249, 0.928, 20.721], [8.703, 0.684, 14.986], [10.312, 4.355, 14.709], [7.247, 7.423, 22.311], [3.75, 4.737, 17.118], [1.898, 3.918, 17.097], [2.0, 10.01, 21.205], [5.581, 8.812, 17.204], [3.921, 6.177, 18.531], [5.15, 8.959, 15.087], [0.131, 2.619, 18.048], [5.233, 1.719, 16.579], [5.376, 2.196, 19.104], [3.758, 0.928, 20.723], [2.001, 8.566, 22.733], [3.854, 0.939, 18.571], [2.726, 2.275, 17.749], [7.248, 0.929, 20.724], [0.253, 3.648, 20.91], [5.498, 8.57, 22.739], [2.005, 4.762, 21.198], [9.001, 6.125, 22.678], [5.503, 3.323, 22.725], [5.374, 3.507, 17.514], [0.784, 0.866, 13.461], [7.458, 2.711, 13.483], [2.199, 8.816, 11.927], [9.831, 3.604, 12.99], [7.461, 2.635, 17.627], [1.058, 9.298, 13.473], [8.13, 4.339, 12.427], [9.076, 3.793, 17.552], [9.838, 8.924, 11.925], [9.415, 1.462, 13.241], [4.041, 3.151, 13.064], [9.018, 7.496, 13.169], [7.605, 5.426, 16.885], [4.383, 0.422, 15.262], [8.92, 0.161, 19.064], [6.179, 3.895, 15.48], [8.884, 3.317, 15.619], [7.884, 0.575, 12.181]]}, "run_times": ["melt and quench of 2 cells with the learned potential PET-MAD, 64 runs (163 atoms): 2,967 to 6,470 s each on 4 vCPUs (AMD EPYC, Intel Xeon).", "r²SCAN relaxation, 128 runs (163 atoms): 99 to 826 s each on 16 vCPUs (AMD EPYC, Intel Xeon).", "HSE06 single point, 4 runs (163 atoms): 669 to 952 s each on 16 vCPUs (Intel Xeon)."]}